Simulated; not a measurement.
{"formula": "MoTeSe", "space_group": "P6_3mc", "property": "effective masses", "method": {"name": "r²SCAN+rVV10 without spin–orbit coupling or phonons, as the bare bands' conductivity masses, averaged over each edge's carriers at 300 K", "program": "The DFT code and BoltzTraP2 26.3.1", "known_error": "In our tests against HSE06 with spin–orbit coupling, r²SCAN's mean masses were 8% off for the electrons of 12 semiconductors and 13% off for the holes of nine, which were mostly too light."}, "notes": ["A carrier's mass is the harmonic mean over directions.", "The distance to the next band is the least at one k-point, among the states within 0.1 eV of the edge.", "Spin–orbit coupling on its heavy atoms can change the masses markedly.", "Coordinates of k are in the reciprocal axes of the conventional cell.", "The remaining notes are on the crystal's structure and ground state.", "Without spin–orbit coupling, a narrow gap in r²SCAN+rVV10 of a compound of Sb, Te, Hg or Tl can be too wide as well as too narrow."], "values": {"electron_mass_mₑ": 0.59, "electron_masses_by_direction_mₑ": {"in the ab plane": 0.6, "along c": 0.57}, "electron_density_of_states_mass_mₑ": 2.0, "effective_density_of_conduction_states_at_300_K_per_cm3": 6.9e+19, "conduction_bottom_at": "near k = (0.19, 0.19, 0)", "distance_to_the_next_conduction_band_eV": 0.42, "hole_mass_mₑ": 1.1, "hole_masses_by_direction_mₑ": {"in the ab plane": 0.95, "along c": 1.7}, "hole_density_of_states_mass_mₑ": 1.1, "effective_density_of_valence_states_at_300_K_per_cm3": 3.1e+19, "valence_top_at": "Γ", "distance_to_the_next_valence_band_eV": 0.09}, "structure": {"cell": {"a": 3.422, "c": 13.589}, "sites": [["Mo", "2b", "1/3", "2/3", 0], ["Te", "2b", "1/3", "2/3", 0.3635], ["Se", "2b", "1/3", "2/3", 0.6179]], "relaxed_in": "r²SCAN+rVV10", "starting_structure": "a calculated one from the Open Quantum Materials Database"}, "ground_state": {"method": "r²SCAN+rVV10", "program": "dft", "energy_above_hull_meV_per_atom": 24, "magnetic_order": "none"}, "run_times": {"this_property": ["r²SCAN+rVV10 single point with band energies, 2 runs (6 atoms, 243 k-points): 15 s (bands at 38 k-points) and 25 s (bands at 123 k-points) on 4 vCPUs (AMD EPYC).", "r²SCAN+rVV10 single point with band energies, 4 runs (6 atoms, 243 k-points): from 12 s (bands at 190 k-points) to 16 s (bands at 320 k-points) on 16 vCPUs (AMD EPYC), summing to 53 s.", "BoltzTraP2, band interpolation and Boltzmann transport (6 atoms, 4 bands, 557 irreducible k-points): 35 s on 4 vCPUs (AMD EPYC).", "Together these used 19 vCPU-minutes."]}}